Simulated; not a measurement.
{"formula": "C12H11BrN2O", "space_group": "P-1", "property": "electric field gradients and quadrupole couplings", "method": {"name": "r²SCAN+rVV10", "program": "dft", "known_error": "In our tests on 74 crystals, 83 quadrupole couplings of various elements lay typically 10% from the measured ones, and within 25% four times in five, though small ones can be far off."}, "notes": ["The gradients are for atoms at rest. Vzz is the tensor's principal value of largest size. A coupling is the size of eQVzz/h, for the isotope's tabulated quadrupole moment Q (Stone, IAEA, INDC(NDS)-0833, 2021). A site's number counts its element's sites in the structure's order.", "Our tests had no ²H, and no ¹⁴N in a molecule. Where water or a CH₃, NH₃ or NH₄ group turns, a measured coupling is an average, and can be far smaller.", "The remaining notes are on the crystal's structure and ground state.", "In a crystal of molecules, the gap in r²SCAN+rVV10 was typically 35 to 45% narrower than by G₀W₀ in our tests."], "caution": "Some of these results are doubtful; see the notes after them.", "values": {"sites": {"C1": {"Vzz_1e21_V_per_m2": 0.87, "asymmetry": 0.47}, "C2": {"Vzz_1e21_V_per_m2": 2.52, "asymmetry": 0.4}, "C3": {"Vzz_1e21_V_per_m2": -2.84, "asymmetry": 0.81}, "C4": {"Vzz_1e21_V_per_m2": 1.54, "asymmetry": 0.18}, "C5": {"Vzz_1e21_V_per_m2": 2.62, "asymmetry": 0.3}, "C6": {"Vzz_1e21_V_per_m2": 3.56, "asymmetry": 0.22}, "C7": {"Vzz_1e21_V_per_m2": -3.69, "asymmetry": 0.66}, "C8": {"Vzz_1e21_V_per_m2": 3.08, "asymmetry": 0.11}, "C9": {"Vzz_1e21_V_per_m2": 3.43, "asymmetry": 0.15}, "C10": {"Vzz_1e21_V_per_m2": 1.0, "asymmetry": 0.37}, "C11": {"Vzz_1e21_V_per_m2": 2.6, "asymmetry": 0.26}, "C12": {"Vzz_1e21_V_per_m2": 2.43, "asymmetry": 0.27}, "H1": {"Vzz_1e21_V_per_m2": 2.78, "asymmetry": 0.03, "isotope": "2H", "quadrupole_coupling_size_MHz": 0.192, "highest_NQR_line_MHz": 0.145}, "H2": {"Vzz_1e21_V_per_m2": 2.77, "asymmetry": 0.03, "isotope": "2H", "quadrupole_coupling_size_MHz": 0.192, "highest_NQR_line_MHz": 0.145}, "H3": {"Vzz_1e21_V_per_m2": 2.8, "asymmetry": 0.04, "isotope": "2H", "quadrupole_coupling_size_MHz": 0.194, "highest_NQR_line_MHz": 0.147}, "H4": {"Vzz_1e21_V_per_m2": 2.91, "asymmetry": 0.06, "isotope": "2H", "quadrupole_coupling_size_MHz": 0.201, "highest_NQR_line_MHz": 0.154}, "H5": {"Vzz_1e21_V_per_m2": 2.69, "asymmetry": 0.07, "isotope": "2H", "quadrupole_coupling_size_MHz": 0.186, "highest_NQR_line_MHz": 0.143}, "H6": {"Vzz_1e21_V_per_m2": 2.84, "asymmetry": 0.07, "isotope": "2H", "quadrupole_coupling_size_MHz": 0.196, "highest_NQR_line_MHz": 0.151}, "H7": {"Vzz_1e21_V_per_m2": 2.74, "asymmetry": 0.04, "isotope": "2H", "quadrupole_coupling_size_MHz": 0.189, "highest_NQR_line_MHz": 0.144}, "H8": {"Vzz_1e21_V_per_m2": 2.8, "asymmetry": 0.02, "isotope": "2H", "quadrupole_coupling_size_MHz": 0.193, "highest_NQR_line_MHz": 0.146}, "H9": {"Vzz_1e21_V_per_m2": 2.68, "asymmetry": 0.03, "isotope": "2H", "quadrupole_coupling_size_MHz": 0.186, "highest_NQR_line_MHz": 0.14}, "H10": {"Vzz_1e21_V_per_m2": 2.91, "asymmetry": 0.07, "isotope": "2H", "quadrupole_coupling_size_MHz": 0.201, "highest_NQR_line_MHz": 0.154}, "H11": {"Vzz_1e21_V_per_m2": 2.77, "asymmetry": 0.03, "isotope": "2H", "quadrupole_coupling_size_MHz": 0.191, "highest_NQR_line_MHz": 0.145}, "O": {"Vzz_1e21_V_per_m2": 17.2, "asymmetry": 0.4, "isotope": "17O", "quadrupole_coupling_size_MHz": 10.7, "highest_NQR_line_MHz": 3.1}, "N1": {"Vzz_1e21_V_per_m2": 12.1, "asymmetry": 0.65, "isotope": "14N", "quadrupole_coupling_size_MHz": 5.96, "highest_NQR_line_MHz": 5.43}, "N2": {"Vzz_1e21_V_per_m2": -9.13, "asymmetry": 0.06, "isotope": "14N", "quadrupole_coupling_size_MHz": 4.51, "highest_NQR_line_MHz": 3.46}, "Br": {"Vzz_1e21_V_per_m2": 71.3, "asymmetry": 0.13, "Vzz_axis": "towards a neighbouring C", "isotope": "79Br", "quadrupole_coupling_size_MHz": 532, "highest_NQR_line_MHz": 267}}}, "structure": {"cell": {"a": 7.581, "b": 8.906, "c": 8.584, "alpha": 96.39, "beta": 108.57, "gamma": 89.74}, "sites": [["C", "2i", 0.0248, 0.2493, 0.0168], ["C", "2i", 0.0687, 0.1397, 0.892], ["C", "2i", 0.2072, 0.004, 0.7382], ["C", "2i", 0.2443, 0.1157, 0.8689], ["C", "2i", 0.2858, 0.293, 0.5302], ["C", "2i", 0.272, 0.8329, 0.5439], ["C", "2i", 0.3568, 0.4134, 0.652], ["C", "2i", 0.3347, 0.6324, 0.3507], ["C", "2i", 0.407, 0.2095, 0.4668], ["C", "2i", 0.4271, 0.1896, 0.9654], ["C", "2i", 0.402, 0.7533, 0.4749], ["C", "2i", 0.4546, 0.5478, 0.2864], ["H", "2i", 0.0504, 0.3652, -0.0038], ["H", "2i", 0.1128, 0.232, 0.1414], ["H", "2i", 0.1208, 0.7647, -0.0088], ["H", "2i", 0.1383, 0.2648, 0.485], ["H", "2i", 0.1254, 0.7979, 0.4867], ["H", "2i", 0.1868, 0.6036, 0.3064], ["H", "2i", 0.3546, 0.1143, 0.3725], ["H", "2i", 0.425, 0.3118, 0.9612], ["H", "2i", 0.4667, 0.1692, 0.0953], ["H", "2i", 0.4032, 0.453, 0.192], ["H", "2i", 0.4654, 0.8549, 0.0851], ["O", "2i", 0.0229, 0.9629, 0.6862], ["N", "2i", 0.0635, 0.9495, 0.2141], ["N", "2i", 0.3277, 0.9363, 0.6678], ["Br", "2i", 0.1905, 0.5287, 0.7391]], "relaxed_in": "r²SCAN+rVV10", "starting_structure": "a measured one from the Crystallography Open Database"}, "ground_state": {"method": "r²SCAN+rVV10", "program": "dft", "energy_above_hull_meV_per_atom": 306, "magnetic_order": "none"}, "notes_on_the_results": {"notes": ["By Löwdin's projections, Br's p orbital along the axis of Vzz holds 1.22 electrons, and the two across it 1.94 each on average. These counts move charge from anions to cations, so they compare only between sites with like neighbours, and to about 0.03 electron. In our tests such counts followed large changes of a gradient, but not always those of about 10%.", "Where the asymmetry is near 1, Vzz's sign and axis say little.", "The remaining notes are on the crystal's structure and ground state.", "Its volume ends 8% smaller than in the measured structure from which it began. The calculation leaves out thermal and zero-point expansion."]}, "run_times": {"this_property": ["r²SCAN+rVV10 single point with electric field gradients (54 atoms, 80 k-points): 26 s on 16 vCPUs (Intel Xeon).", "r²SCAN+rVV10 single point (54 atoms, 80 k-points): 42 s on 16 vCPUs (Intel Xeon).", "Together these used 18 vCPU-minutes."]}}